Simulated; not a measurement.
{"series": "Non-metal atoms through monolayer 1H-WS₂ with two S vacancies, one in each face and as close as they can be", "what_changes": "the atom", "about": "These values are gathered from the members' own records, and the series may have further members that aren't given here. A pair of members is compared in the methods that have both. The methods disagree on it if two put it in opposite orders, each by more than any stated margin, and it's otherwise too close to tell if one is within that margin. Signs are counted likewise. A percentage is null where the mean size is within the margin. Agreement between methods doesn't show that they're right.", "quantities": [{"quantity": "the barrier for one neutral atom to pass through, from where it lands on the upper face (0 where it falls into the opening; a low one can hide a deep trap, as it leaves out the energy to get away), in eV", "methods_and_checks": ["Plane-wave PAW DFT in VASP 6.6.1, on a neutral, free-standing sheet. r²SCAN+rVV10 (in TaS₂ and NbS₂, rev-vdW-DF2) relaxed the minima and paths, which the learned potential PET-MAD-S 1.6 proposed, and the other functionals are single points at its structures. Energies are static, with no zero-point terms. This kind missed its only measured barrier: r²SCAN+rVV10 gives 4.2 eV for H through flat graphene, four times the 1.0 eV that one lab infers for it (Sun et al., arXiv:1912.09220), perhaps of another process. H's binding to graphene is within 3% of a value inferred from its lifetime on graphite, and Si's bond in graphene's vacancy within 4% of its imaged length. Six of seven observed sites or moments are right. The exception is H on h-BN, which is seen on B in a thin film, and here rests unbonded. Nothing is checked for the chalcogenides, or for a barrier at a defect. The search can miss a lower path or minimum. Two random cases that were searched again, harder and from another seed, gave the same within 1 meV, which is too few to say how often. The cell's size is still untested for atoms. The other functionals are at the main one's lattice constant, so part of their spread is strain. In graphene and h-BN, RPBE gains about 0.8 eV for each Å by which the sheet's bonds lengthen in all, which can be most of a low barrier, and rev-vdW-DF2 a third of that. "], "members": [{"member": "H", "note": "In r²SCAN+rVV10 the top lies 1.9 eV under the free atom, so the barrier and any rate are only those of moving between two bound sites, and not of getting free. In r²SCAN+rVV10 the opening holds the atom 2.1 eV more tightly than the perfect sheet's face does, so getting away costs more than passing.", "r²SCAN+rVV10": 0.58, "HSE06+D3(BJ)": 0.58, "rev-vdW-DF2": 0.56, "RPBE+D3(0)": 0.59}, {"member": "B", "note": "In r²SCAN+rVV10 the top lies 4.7 eV under the free atom, so the barrier and any rate are only those of moving between two bound sites, and not of getting free. In r²SCAN+rVV10 the opening holds the atom 3.4 eV more tightly than the perfect sheet's face does, so getting away costs more than passing.", "r²SCAN+rVV10": 0.74, "HSE06+D3(BJ)": 0.77, "rev-vdW-DF2": 0.8, "RPBE+D3(0)": 0.82}, {"member": "C", "note": "In r²SCAN+rVV10 the top lies 7.5 eV under the free atom, so the barrier and any rate are only those of moving between two bound sites, and not of getting free. In r²SCAN+rVV10 the opening holds the atom 6.2 eV more tightly than the perfect sheet's face does, so getting away costs more than passing.", "r²SCAN+rVV10": 0.51, "HSE06+D3(BJ)": 0.49, "rev-vdW-DF2": 0.57, "RPBE+D3(0)": 0.58}, {"member": "N", "note": "In r²SCAN+rVV10 the top lies 6.0 eV under the free atom, so the barrier and any rate are only those of moving between two bound sites, and not of getting free. From above the atom first stopped at a height of 3.1 Å, but a way with no hump of over 0.1 eV leads on from there to a minimum that is 6.24 eV lower, in r²SCAN+rVV10 on the quicker settings, if the spin changes freely. So that minimum is taken as the landing. In r²SCAN+rVV10 the opening holds the atom 5.5 eV more tightly than the perfect sheet's face does, so getting away costs more than passing.", "r²SCAN+rVV10": 0.35, "HSE06+D3(BJ)": 0.33, "rev-vdW-DF2": 0.37, "RPBE+D3(0)": 0.38}, {"member": "F", "note": "In r²SCAN+rVV10 the top lies 1.1 eV under the free atom, so the barrier and any rate are only those of moving between two bound sites, and not of getting free.", "r²SCAN+rVV10": 3.03, "HSE06+D3(BJ)": 2.69, "rev-vdW-DF2": 3.26, "RPBE+D3(0)": 3.22}, {"member": "Si", "r²SCAN+rVV10": 2.94, "HSE06+D3(BJ)": 2.93, "rev-vdW-DF2": 2.92, "RPBE+D3(0)": 2.92}, {"member": "P", "note": "In r²SCAN+rVV10 the top lies 2.0 eV under the free atom, so the barrier and any rate are only those of moving between two bound sites, and not of getting free. In r²SCAN+rVV10 the opening holds the atom 3.8 eV more tightly than the perfect sheet's face does, so getting away costs more than passing.", "r²SCAN+rVV10": 2.42, "HSE06+D3(BJ)": 2.36, "rev-vdW-DF2": 2.49, "RPBE+D3(0)": 2.48}, {"member": "S", "note": "In r²SCAN+rVV10 the top lies 2.7 eV under the free atom, so the barrier and any rate are only those of moving between two bound sites, and not of getting free. In r²SCAN+rVV10 the cell's moment is 0 μB at the upper landing and 2 at the top, so the barrier assumes that the spin changes freely on the way. In r²SCAN+rVV10 the opening holds the atom 4.1 eV more tightly than the perfect sheet's face does, so getting away costs more than passing. The guest is one of the sheet's own elements, so it can fill an empty site, or change places with one of the sheet's atoms. Only its own passage was searched, and such an exchange may be far easier, so no rate is given.", "r²SCAN+rVV10": 3.27, "HSE06+D3(BJ)": 3.16, "rev-vdW-DF2": 3.48, "RPBE+D3(0)": 3.43}, {"member": "Cl", "note": "In r²SCAN+rVV10 the top lies 0.7 eV over the free atom, so a landed atom leaves the sheet more easily than it passes, unless leaving has as high a barrier, which wasn't calculated.", "r²SCAN+rVV10": 3.97, "HSE06+D3(BJ)": 3.78, "rev-vdW-DF2": 3.93, "RPBE+D3(0)": 3.96}, {"member": "Se", "note": "In r²SCAN+rVV10 the cell's moment is 0 μB at the upper landing and 2 at the top, so the barrier assumes that the spin changes freely on the way.", "r²SCAN+rVV10": 4.31, "HSE06+D3(BJ)": 4.14, "rev-vdW-DF2": 4.52, "RPBE+D3(0)": 4.47}, {"member": "Br", "note": "In r²SCAN+rVV10 the top lies 2.1 eV over the free atom, so a landed atom leaves the sheet more easily than it passes, unless leaving has as high a barrier, which wasn't calculated. The top of the path lies at 2.05 eV from the free guest in r²SCAN+rVV10's final single points on the coarser mesh, but at 1.72 on the quicker settings, so either the softer datasets matter that much, or one of those runs is in another state.", "r²SCAN+rVV10": 4.74, "HSE06+D3(BJ)": 4.39, "rev-vdW-DF2": 4.73, "RPBE+D3(0)": 4.87}], "agreement": {"margin": 0.1, "all methods": {"on_each_member's_sign": {"agree": 11, "disagree": 0}, "on_each_pair's_order": {"agree": 53, "disagree": 1, "too_close_to_tell": 1}}, "HSE06+D3(BJ) against r²SCAN+rVV10": {"on_each_member's_sign": {"agree": 11, "disagree": 0}, "on_each_pair's_order": {"agree": 53, "disagree": 0, "too_close_to_tell": 2}, "mean_difference": -0.113, "mean_absolute_difference_as_percent_of_the_mean_size": 4.8, "mean_absolute_difference_in_changes_between_members_as_percent_of_their_mean_size": 7.9}, "rev-vdW-DF2 against r²SCAN+rVV10": {"on_each_member's_sign": {"agree": 11, "disagree": 0}, "on_each_pair's_order": {"agree": 53, "disagree": 0, "too_close_to_tell": 2}, "mean_difference": 0.07, "mean_absolute_difference_as_percent_of_the_mean_size": 3.5, "mean_absolute_difference_in_changes_between_members_as_percent_of_their_mean_size": 6.0}, "RPBE+D3(0) against r²SCAN+rVV10": {"on_each_member's_sign": {"agree": 11, "disagree": 0}, "on_each_pair's_order": {"agree": 53, "disagree": 0, "too_close_to_tell": 2}, "mean_difference": 0.0782, "mean_absolute_difference_as_percent_of_the_mean_size": 3.4, "mean_absolute_difference_in_changes_between_members_as_percent_of_their_mean_size": 4.5}}}, {"quantity": "the atom's binding energy in the deepest minimum that was found at the opening with the sheet's atoms in their places, from the free atom (positive where it binds), in eV", "methods_and_checks": ["Plane-wave PAW DFT in VASP 6.6.1, on a neutral, free-standing sheet. r²SCAN+rVV10 (in TaS₂ and NbS₂, rev-vdW-DF2) relaxed the minima and paths, which the learned potential PET-MAD-S 1.6 proposed, and the other functionals are single points at its structures. Energies are static, with no zero-point terms. This kind missed its only measured barrier: r²SCAN+rVV10 gives 4.2 eV for H through flat graphene, four times the 1.0 eV that one lab infers for it (Sun et al., arXiv:1912.09220), perhaps of another process. H's binding to graphene is within 3% of a value inferred from its lifetime on graphite, and Si's bond in graphene's vacancy within 4% of its imaged length. Six of seven observed sites or moments are right. The exception is H on h-BN, which is seen on B in a thin film, and here rests unbonded. Nothing is checked for the chalcogenides, or for a barrier at a defect. The search can miss a lower path or minimum. Two random cases that were searched again, harder and from another seed, gave the same within 1 meV, which is too few to say how often. The cell's size is still untested for atoms. The other functionals are at the main one's lattice constant, so part of their spread is strain. In graphene and h-BN, RPBE gains about 0.8 eV for each Å by which the sheet's bonds lengthen in all, which can be most of a low barrier, and rev-vdW-DF2 a third of that. "], "members": [{"member": "H", "r²SCAN+rVV10": 2.52, "HSE06+D3(BJ)": 2.6, "rev-vdW-DF2": 2.51, "RPBE+D3(0)": 2.37}, {"member": "B", "r²SCAN+rVV10": 5.42, "HSE06+D3(BJ)": 5.72, "rev-vdW-DF2": 5.24, "RPBE+D3(0)": 5.11}, {"member": "C", "r²SCAN+rVV10": 7.99, "HSE06+D3(BJ)": 8.32, "rev-vdW-DF2": 7.98, "RPBE+D3(0)": 7.72}, {"member": "N", "r²SCAN+rVV10": 6.4, "HSE06+D3(BJ)": 6.6, "rev-vdW-DF2": 6.58, "RPBE+D3(0)": 6.2}, {"member": "F", "r²SCAN+rVV10": 4.16, "HSE06+D3(BJ)": 3.92, "rev-vdW-DF2": 4.19, "RPBE+D3(0)": 3.66}, {"member": "Si", "r²SCAN+rVV10": 3.82, "HSE06+D3(BJ)": 4.46, "rev-vdW-DF2": 3.72, "RPBE+D3(0)": 3.52}, {"member": "P", "r²SCAN+rVV10": 4.42, "HSE06+D3(BJ)": 5.0, "rev-vdW-DF2": 4.45, "RPBE+D3(0)": 4.2}, {"member": "S", "r²SCAN+rVV10": 5.93, "HSE06+D3(BJ)": 6.38, "rev-vdW-DF2": 5.96, "RPBE+D3(0)": 5.56}, {"member": "Cl", "r²SCAN+rVV10": 3.27, "HSE06+D3(BJ)": 3.59, "rev-vdW-DF2": 3.24, "RPBE+D3(0)": 2.85}, {"member": "Se", "r²SCAN+rVV10": 5.05, "HSE06+D3(BJ)": 5.59, "rev-vdW-DF2": 5.09, "RPBE+D3(0)": 4.71}, {"member": "Br", "note": "The top of the path lies at 2.05 eV from the free guest in r²SCAN+rVV10's final single points on the coarser mesh, but at 1.72 on the quicker settings, so either the softer datasets matter that much, or one of those runs is in another state.", "r²SCAN+rVV10": 2.65, "HSE06+D3(BJ)": 3.11, "rev-vdW-DF2": 2.62, "RPBE+D3(0)": 2.25}], "agreement": {"margin": 0.1, "all methods": {"on_each_member's_sign": {"agree": 11, "disagree": 0}, "on_each_pair's_order": {"agree": 53, "disagree": 2}}, "HSE06+D3(BJ) against r²SCAN+rVV10": {"on_each_member's_sign": {"agree": 11, "disagree": 0}, "on_each_pair's_order": {"agree": 54, "disagree": 1}, "mean_difference": 0.333, "mean_absolute_difference_as_percent_of_the_mean_size": 8.0, "mean_absolute_difference_in_changes_between_members_as_percent_of_their_mean_size": 14.5}, "rev-vdW-DF2 against r²SCAN+rVV10": {"on_each_member's_sign": {"agree": 11, "disagree": 0}, "on_each_pair's_order": {"agree": 55, "disagree": 0}, "mean_difference": -0.00455, "mean_absolute_difference_as_percent_of_the_mean_size": 1.3, "mean_absolute_difference_in_changes_between_members_as_percent_of_their_mean_size": 5.0}, "RPBE+D3(0) against r²SCAN+rVV10": {"on_each_member's_sign": {"agree": 11, "disagree": 0}, "on_each_pair's_order": {"agree": 54, "disagree": 1}, "mean_difference": -0.316, "mean_absolute_difference_as_percent_of_the_mean_size": 6.7, "mean_absolute_difference_in_changes_between_members_as_percent_of_their_mean_size": 6.3}}}]}